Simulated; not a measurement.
{"material": "amorphous SiO₂/largely crystalline HfO₂ with an oxide layer of 75% Al and 25% Ag", "family": "dipole layers between amorphous silica and largely crystalline hafnia", "design": {"dopant": "Al", "codopant": "Ag", "share": 25}, "added_cations_1e14_per_cm2": {"Ag": 1.81, "Al": 5.44}, "method": "Learned potentials made this structure. NEP89 quenched the two films, and PET-MAD relaxed them, and then, with every mass set to 25 u, melted the middle of the stack at 5000 K, held it at 3200 K for 4.5 ps, cooled it to 1400 K in 9 ps and then to 100 K, and relaxed it. r²SCAN at 500 eV (PAW, Γ point, dipole correction) then relaxed it for up to 12 steps, towards 0.12 eV/Å. Atoms tagged 0 stayed where the potentials put them, and those tagged 2 moved as one body. The undoped stacks' and crystalline oxides' values were calculated beforehand in the DFT code, with the same PAW files. A threshold shift is the vacuum step of a blank, which is the same stack with a layer of HfO₂, less this stack's.", "check_against_measurements": "This method missed its check: for six elements, differences between mean shifts were 0.32 V off, where 0.25 was allowed and predicting no change gives 0.44. That supports a large change's direction, and not its size. The other quantities are unchecked. No measured shift was compared for Ag. Measured with Al alone, in other stacks: +40 mV for each 10¹⁴/cm² (Suarez-Segovia et al., IEEE Electron Device Letters), and +0.12 V for 0.56 nm of its oxide (Zheng et al., IEEE Transactions on Electron Devices, 2022).", "limits": "There is no silicon channel, gate metal or fixed charge, and the layer was put at the interface by hand. The potentials have no explicit long-range electrostatics. PET-MAD's energies favour large dipoles more than r²SCAN's do, so it probably exaggerates differences between layers. The slab's free faces can set its gap. The melt's height is fixed by an assumed volume for each oxide, which the added thickness mostly repeats.", "note": "This is one small glass. Its step scatters from glass to glass by 0.6 to 1.2 V, depending on the layer, so only the mean of many is a prediction. A state's shares are as the DFT code divides it among the atoms, and another division would give other shares.", "zero_of_the_shifts": "The blank only adds HfO₂ to HfO₂, which should shift nothing, yet its vacuum step lies 0.26 ± 0.05 V from that of the stack with no layer, for an unknown cause. So the zero of these shifts is unsure by about that much, and those from the blank were mostly more negative than the measured ones.", "threshold_shift_of_all_cells_V": {"mean": -0.353, "standard_error": 0.078, "cells": 125, "mean_from_the_stack_with_no_layer": -0.095}, "r2SCAN": {"vacuum_step_hafnia_less_silica_eV": -2.368, "slab_gap_eV": 3.249, "highest_filled_state_shares": {"Si": 0.03, "O": 0.7, "Hf": 0.01, "Al": 0.0, "Ag": 0.25}, "lowest_empty_state_shares": {"Si": 0.0, "O": 0.42, "Hf": 0.55, "Al": 0.01, "Ag": 0.02}, "threshold_shift_V": -0.034, "largest_force_left_eV_per_angstrom": 0.08, "dopants": {"Ag": {"effective_coordination_number": 3.41, "oxygen_bond_angstrom": 2.399, "share_of_its_oxygens_on_Si": 0.56, "share_of_its_oxygens_on_Hf": 0.67}, "Al": {"effective_coordination_number": 3.94, "oxygen_bond_angstrom": 1.768, "share_of_its_oxygens_on_Si": 0.26, "share_of_its_oxygens_on_Hf": 0.63}}, "Si_O_Si_bridges": 44, "oxygens_on_one_Si": 8, "O_O_bonds": 0}, "structure_from_the_learned_potentials": {"cell_angstrom": [10.5, 10.5, 29.0], "elements": "Si O O O O O Si Si Si O O Si O O O O Si O Si O O Si Si O O O Si O O Si O O Si Si O Si O Si O O Si Si Si O O O O O Si O O O O O O O O O Si O O O Si O Si O Si O O O Si O Hf Hf Hf O O O O O O O O O O O O Hf Hf Hf O O Hf Hf Hf O Hf Hf O Hf Hf O O O O O Hf O O O Hf Hf O Hf O O O Hf O Hf O O O O O O O O Hf O O O O O O Hf Hf Hf O Hf O O O O Al O O O Al Al Al O O O O O Al O Ag Al O Ag", "tags": "111000101110100101011000000101000111100011001001010100101011011010010101222211222112211111121122212121211122111121112212211112222212212122211122111111111111111111", "positions_angstrom": [[9.662, 6.358, 11.165], [9.081, 5.29, 10.079], [3.718, 7.663, 10.175], [1.648, 9.165, 5.868], [3.771, 7.743, 5.491], [7.476, 1.032, 6.132], [2.983, 2.363, 12.365], [8.667, 5.42, 8.545], [10.157, 2.078, 14.924], [2.689, 0.995, 13.084], [5.632, 3.921, 11.364], [5.131, 8.196, 6.278], [9.141, 9.454, 12.446], [7.151, 5.95, 8.425], [3.136, 3.356, 7.434], [5.349, 5.541, 13.533], [9.757, 3.975, 6.522], [8.586, 6.384, 12.346], [4.71, 3.02, 7.406], [3.905, 2.009, 11.069], [1.883, 4.384, 9.578], [0.182, 9.459, 6.484], [2.316, 7.725, 6.187], [6.136, 0.165, 8.154], [9.752, 8.157, 6.147], [8.655, 4.036, 7.711], [6.038, 0.501, 6.594], [1.221, 9.422, 12.838], [9.465, 2.635, 5.717], [1.837, 4.701, 11.18], [4.958, 1.707, 6.468], [1.26, 6.576, 5.768], [10.224, 6.617, 6.332], [2.708, 9.893, 13.274], [3.93, 3.338, 13.307], [5.329, 2.548, 10.507], [9.655, 1.09, 16.143], [5.891, 5.716, 7.436], [1.317, 1.88, 8.735], [0.708, 3.971, 7.239], [6.51, 0.009, 9.736], [4.589, 4.583, 12.449], [0.189, 0.71, 8.894], [9.818, 6.382, 7.904], [5.914, 7.581, 11.784], [0.458, 9.828, 8.06], [9.933, 0.17, 5.769], [6.525, 1.448, 10.538], [9.016, 1.282, 6.485], [1.688, 3.242, 11.913], [6.062, 6.858, 6.262], [10.337, 0.128, 10.369], [9.345, 1.273, 8.106], [4.539, 5.926, 8.327], [3.79, 9.066, 12.418], [2.402, 7.455, 7.797], [9.796, 7.877, 10.519], [9.585, 5.311, 5.594], [9.306, 9.408, 10.814], [3.31, 5.265, 11.681], [4.741, 8.423, 7.848], [5.291, 9.709, 10.394], [10.314, 9.833, 13.536], [5.104, 2.772, 8.95], [4.702, 8.462, 11.219], [5.697, 9.625, 5.771], [1.774, 3.389, 8.304], [0.657, 5.757, 11.533], [5.662, 4.224, 6.836], [10.069, 0.945, 13.698], [3.788, 7.325, 8.604], [7.906, 9.732, 10.043], [4.334, 4.49, 23.07], [7.834, 9.742, 23.088], [6.084, 1.825, 21.973], [7.834, 0.71, 21.695], [6.034, 9.997, 15.847], [8.477, 2.786, 17.769], [6.086, 8.448, 23.457], [4.335, 3.236, 21.485], [7.838, 8.491, 21.502], [7.734, 0.132, 18.016], [2.339, 7.286, 19.624], [6.082, 5.637, 23.502], [6.081, 0.391, 23.509], [2.957, 9.714, 14.844], [6.176, 2.104, 19.802], [2.549, 6.018, 17.668], [4.176, 8.583, 19.37], [6.295, 6.234, 18.087], [10.4, 7.595, 17.66], [4.334, 0.709, 21.688], [7.609, 3.657, 16.208], [0.958, 3.596, 19.374], [4.334, 9.744, 23.084], [0.834, 0.71, 21.688], [0.834, 4.491, 23.075], [8.004, 3.66, 19.484], [4.337, 8.489, 21.501], [5.84, 0.618, 17.465], [7.833, 4.489, 23.073], [0.727, 5.133, 17.936], [2.584, 0.394, 23.506], [0.869, 9.981, 17.618], [5.776, 9.847, 19.294], [2.903, 4.481, 19.045], [2.586, 7.079, 21.982], [9.581, 3.198, 23.448], [7.205, 7.984, 17.466], [0.927, 2.092, 18.042], [4.479, 3.175, 19.41], [0.658, 8.643, 19.378], [9.587, 8.45, 23.458], [7.653, 8.982, 19.319], [9.553, 2.133, 19.881], [6.325, 2.234, 16.322], [7.835, 5.965, 21.69], [9.584, 1.828, 21.977], [9.549, 9.882, 19.527], [9.586, 7.081, 21.983], [2.586, 5.638, 23.503], [4.378, 6.993, 18.087], [2.505, 9.833, 19.671], [6.228, 7.365, 19.848], [2.638, 2.064, 19.892], [2.586, 3.198, 23.44], [0.83, 3.237, 21.491], [9.585, 0.393, 23.509], [2.584, 1.827, 21.971], [7.834, 3.238, 21.488], [6.245, 5.256, 16.2], [9.584, 5.638, 23.503], [0.836, 5.962, 21.689], [9.523, 7.304, 19.865], [0.835, 8.488, 21.501], [9.602, 0.979, 18.12], [0.834, 9.744, 23.084], [6.085, 7.08, 21.981], [6.083, 3.196, 23.442], [2.471, 0.749, 18.27], [6.012, 4.545, 19.16], [8.195, 5.354, 17.946], [4.336, 5.963, 21.684], [2.584, 8.45, 23.455], [4.867, 5.826, 15.238], [8.862, 3.142, 14.803], [4.145, 1.889, 17.819], [10.275, 9.042, 14.955], [9.767, 6.054, 18.532], [7.09, 7.021, 12.911], [6.561, 8.334, 15.781], [7.36, 7.719, 14.434], [3.467, 5.216, 16.099], [3.922, 9.768, 17.492], [9.723, 4.674, 19.807], [1.028, 2.805, 15.041], [0.619, 8.618, 16.399], [2.195, 7.764, 16.495], [2.972, 2.866, 15.864], [3.636, 8.714, 16.042], [4.917, 7.587, 15.566], [7.875, 0.245, 14.824]]}, "structure_after_r2SCAN": {"cell_angstrom": [10.5, 10.5, 29.0], "elements": "Si O O O O O Si Si Si O O Si O O O O Si O Si O O Si Si O O O Si O O Si O O Si Si O Si O Si O O Si Si Si O O O O O Si O O O O O O O O O Si O O O Si O Si O Si O O O Si O Hf Hf Hf O O O O O O O O O O O O Hf Hf Hf O O Hf Hf Hf O Hf Hf O Hf Hf O O O O O Hf O O O Hf Hf O Hf O O O Hf O Hf O O O O O O O O Hf O O O O O O Hf Hf Hf O Hf O O O O Al O O O Al Al Al O O O O O Al O Ag Al O Ag", "tags": "111000101110100101011000000101000111100011001001010100101011011010010101222211222112211111121122212121211122111121112212211112222212212122211122111111111111111111", "positions_angstrom": [[9.628, 6.323, 11.164], [9.074, 5.252, 10.075], [3.683, 7.64, 10.174], [1.648, 9.165, 5.868], [3.771, 7.743, 5.491], [7.476, 1.032, 6.132], [2.926, 2.293, 12.32], [8.667, 5.42, 8.545], [9.943, 1.937, 14.908], [2.594, 0.946, 13.07], [5.584, 3.854, 11.376], [5.131, 8.196, 6.278], [9.026, 9.38, 12.389], [7.151, 5.95, 8.425], [3.136, 3.356, 7.434], [5.268, 5.46, 13.523], [9.757, 3.975, 6.522], [8.527, 6.35, 12.327], [4.71, 3.02, 7.406], [3.871, 1.934, 11.044], [1.863, 4.384, 9.577], [0.182, 9.459, 6.484], [2.316, 7.725, 6.187], [6.136, 0.165, 8.154], [9.752, 8.157, 6.147], [8.655, 4.036, 7.711], [6.038, 0.501, 6.594], [1.102, 9.379, 12.797], [9.465, 2.635, 5.717], [1.787, 4.663, 11.178], [4.958, 1.707, 6.468], [1.26, 6.576, 5.768], [10.224, 6.617, 6.332], [2.589, 9.84, 13.241], [3.864, 3.254, 13.284], [5.3, 2.494, 10.498], [9.449, 0.919, 16.099], [5.891, 5.716, 7.436], [1.317, 1.88, 8.735], [0.708, 3.971, 7.239], [6.489, -0.028, 9.725], [4.523, 4.51, 12.436], [0.189, 0.71, 8.894], [9.818, 6.382, 7.904], [5.83, 7.551, 11.823], [0.458, 9.828, 8.06], [9.933, 0.17, 5.769], [6.499, 1.4, 10.552], [9.016, 1.282, 6.485], [1.642, 3.183, 11.874], [6.062, 6.858, 6.262], [10.304, 0.098, 10.357], [9.345, 1.273, 8.106], [4.539, 5.926, 8.327], [3.698, 9.058, 12.384], [2.402, 7.455, 7.797], [9.78, 7.832, 10.503], [9.585, 5.311, 5.594], [9.273, 9.363, 10.765], [3.253, 5.217, 11.694], [4.741, 8.423, 7.848], [5.277, 9.671, 10.398], [10.181, 9.731, 13.5], [5.104, 2.772, 8.95], [4.648, 8.444, 11.22], [5.697, 9.625, 5.771], [1.774, 3.389, 8.304], [0.612, 5.712, 11.563], [5.662, 4.224, 6.836], [9.904, 0.836, 13.664], [3.788, 7.325, 8.604], [7.885, 9.68, 9.98], [4.114, 4.309, 23.009], [7.614, 9.561, 23.027], [5.863, 1.644, 21.912], [7.614, 0.529, 21.634], [5.912, 9.887, 15.795], [8.285, 2.636, 17.713], [5.865, 8.267, 23.396], [4.114, 3.056, 21.424], [7.617, 8.31, 21.442], [7.515, -0.009, 18.006], [2.129, 7.112, 19.57], [5.861, 5.456, 23.441], [5.86, 0.21, 23.448], [2.818, 9.616, 14.807], [5.95, 1.919, 19.744], [2.351, 5.843, 17.59], [3.96, 8.413, 19.309], [6.089, 6.072, 18.05], [10.183, 7.421, 17.596], [4.114, 0.528, 21.627], [7.399, 3.514, 16.171], [0.75, 3.425, 19.314], [4.113, 9.563, 23.024], [0.613, 0.53, 21.628], [0.613, 4.31, 23.014], [7.8, 3.499, 19.431], [4.116, 8.308, 21.44], [5.636, 0.464, 17.419], [7.612, 4.308, 23.012], [0.523, 4.971, 17.894], [2.363, 0.213, 23.445], [0.671, 9.798, 17.563], [5.553, 9.678, 19.256], [2.709, 4.304, 18.957], [2.365, 6.899, 21.921], [9.36, 3.017, 23.387], [6.993, 7.838, 17.435], [0.718, 1.916, 18.004], [4.269, 2.999, 19.351], [0.445, 8.466, 19.314], [9.366, 8.269, 23.397], [7.431, 8.833, 19.275], [9.332, 1.961, 19.828], [6.114, 2.108, 16.318], [7.614, 5.784, 21.629], [9.363, 1.647, 21.916], [9.347, 9.702, 19.47], [9.365, 6.9, 21.922], [2.365, 5.457, 23.442], [4.167, 6.816, 18.04], [2.293, 9.665, 19.62], [6.014, 7.195, 19.8], [2.427, 1.894, 19.837], [2.365, 3.017, 23.38], [0.609, 3.057, 21.43], [9.364, 0.212, 23.449], [2.364, 1.646, 21.91], [7.613, 3.057, 21.427], [6.039, 5.115, 16.176], [9.363, 5.457, 23.442], [0.615, 5.782, 21.628], [9.328, 7.117, 19.811], [0.614, 8.307, 21.44], [9.382, 0.81, 18.062], [0.613, 9.564, 23.023], [5.864, 6.899, 21.92], [5.862, 3.015, 23.381], [2.258, 0.577, 18.216], [5.805, 4.366, 19.102], [7.984, 5.193, 17.912], [4.115, 5.782, 21.623], [2.364, 8.269, 23.394], [4.697, 5.71, 15.196], [8.627, 2.97, 14.763], [3.924, 1.714, 17.768], [10.133, 8.902, 14.886], [9.564, 5.884, 18.476], [7.03, 6.969, 12.9], [6.396, 8.215, 15.747], [7.263, 7.618, 14.442], [3.278, 5.08, 16.017], [3.733, 9.59, 17.444], [9.517, 4.501, 19.758], [0.795, 2.703, 15.05], [0.412, 8.444, 16.344], [2.0, 7.613, 16.444], [2.768, 2.684, 15.78], [3.434, 8.563, 15.99], [4.749, 7.468, 15.534], [7.57, 0.255, 14.516]]}, "run_times": ["melt and quench of 2 cells with the learned potential PET-MAD, 64 runs (162 atoms): 2,179 to 6,500 s each on 4 vCPUs (AMD EPYC, Intel Xeon).", "r²SCAN relaxation, 127 runs (162 atoms): 92 to 948 s each on 16 vCPUs (AMD EPYC, Intel Xeon).", "HSE06 single point, 4 runs (162 atoms): 328 to 1,134 s each on 16 vCPUs (AMD EPYC, Intel Xeon)."]}